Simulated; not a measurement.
{"formula": "La5Al2Sn2", "space_group": "Cmce", "property": "plasma frequency and Fermi velocity", "method": {"name": "r²SCAN", "program": "The DFT code and BoltzTraP2 26.3.1", "known_error": "In our tests on 28 metals, its plasma frequencies missed the measured ones by 13% in the median and were mostly too high, most of all in the magnets Fe and FeSn, at 1.7 and 2.6 times the measured."}, "notes": ["BoltzTraP2 interpolated the bands from 453 irreducible k-points. The sums over the Fermi surface are at 300 K, without spin–orbit coupling. The plasma frequency is Drude's, unscreened. All electrons are taken to have one mean free path λ, which isn't calculated. Correlations that make electrons heavier are left out."], "structure": {"cell": {"a": 16.625, "b": 8.449, "c": 8.448}, "sites": [["La", "4a", 0, 0, 0], ["La", "16g", 0.1405, 0.176, 0.3274], ["Al", "8f", 0, 0.1111, 0.6114], ["Sn", "8d", 0.2041, 0, 0]], "relaxed_in": "r²SCAN", "starting_structure": "a calculated one from the Alexandria database"}, "values": {"plasma_frequency_eV": 1.69, "rms_fermi_velocity_1e5_m_per_s": 2.32, "resistivity_times_mean_free_path_1e-16_ohm_m2": 44.1, "lowest_plasma_frequency_eV": 1.1, "highest_plasma_frequency_eV": 1.93, "resistivity_times_mean_free_path_along_best_axis_1e-16_ohm_m2": 34.7, "resistivity_times_mean_free_path_along_worst_axis_1e-16_ohm_m2": 86.2}, "ground_state": {"method": "r²SCAN", "program": "dft", "energy_above_hull_meV_per_atom": 85, "magnetic_order": "none"}, "notes_on_the_results": {"notes": ["The plasma frequency is 1.93 eV along b, 1.90 along c and 1.10 along a, with a root mean square of 1.69. On their own k-mesh, these sums have 0.67 states per eV and atom at the Fermi level.", "The resistivity times λ is 34.7 × 10⁻¹⁶ Ω m² along b, 36.2 along c and 86.2 along a, with a harmonic mean of 44.1."]}, "run_times": {"this_property": ["r²SCAN single point with band energies, 7 runs (18 atoms, 90 k-points): from 15 s (bands at 32 k-points) to 1.7 min (bands at 320 k-points) on 16 vCPUs (AMD EPYC), summing to 5.7 min.", "BoltzTraP2, band interpolation and Boltzmann transport, 4 runs (18 atoms, 12 bands): from 4 s (32 irreducible k-points) to 5 s (453 irreducible k-points) on 4 vCPUs (AMD EPYC), summing to 17 s.", "Together these used 93 vCPU-minutes."]}}